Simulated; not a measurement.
{"formula": "Y2CoCdC", "space_group": "P4/mmm", "property": "optical response and colour of a metal", "method": {"name": "r²SCAN", "program": "dft", "known_error": "In our tests on 21 metals, its reflectance near 633 nm missed the measured one by 4 percentage points in the median, but by 19 to 28 in copper, TiN and AuAl₂, and in an earlier test by 38 in VN."}, "notes": ["The spectrum is that of independent particles, without local fields or spin–orbit coupling. The free electrons' damping isn't calculated, but taken as 0.1 eV. The transitions between bands are smeared by 0.1 eV, and their lifetimes, which would smooth peaks and dips, are left out.", "A reflectance is a flat surface's at normal incidence, and the colour is that of its mirror reflection in daylight. They and ε are means over polarisations. The film is free-standing and has that mean ε, and the sunlight is AM1.5G. The sphere is far smaller than the wavelength, and a value for a range is a mean over photon energy.", "These are the figures of the magnetic order that is given, and can change much with that order. The plasma energy and colour can be far off if the moments are false.", "The lowest plasmon is taken as the first energy at which ε₁ rises through zero with an ε₂ under 2, or under 5 if that zero is sharp. The strongest peak of energy loss can lie far higher. Over 8 eV ε₁ often grazes zero, so the plasmon can be many eV wide, and another zero could have counted. Its energy hasn't been tested against measurement.", "The remaining notes are on the crystal's structure and ground state.", "r²SCAN puts the magnetic metals Cr, Fe and Co too low in energy beside many of their compounds, so one that has been made can seem unstable, most of all where that element is among its competing phases.", "r²SCAN can give a metal moments that are too large, or that the real one lacks, and can choose the wrong order."], "structure": {"cell": {"a": 5.078, "c": 3.683}, "sites": [["Y", "2e", 0, 0.5, 0.5], ["Co", "1a", 0, 0, 0], ["Cd", "1c", 0.5, 0.5, 0], ["C", "1b", 0, 0, 0.5]], "relaxed_in": "r²SCAN", "starting_structure": "a calculated one from the Open Quantum Materials Database"}, "values": {"unscreened_plasma_energy_of_free_electrons_eV": 3.0, "least_unscreened_plasma_energy_over_polarisations_eV": 2.8, "polarisation_of_plasmon_and_onset": "none, as they are those of the mean ε", "lowest_plasmon_eV": 14.19, "interband_onset_eV": null, "reflectance_percent": {"450 nm": 48, "550 nm": 49, "633 nm": 46, "650 nm": 46}, "permittivity_at_633_nm": {"ε1": 3.3, "ε2": 15}, "interband_ε2": {"0.5 eV": 61, "0.75 eV": 31, "1 eV": 20, "1.25 eV": 17, "1.5 eV": 16, "2 eV": 15, "3 eV": 11, "5 eV": 4.7}, "colour_CIELAB": {"L*": 75, "a*": -3, "b*": -1, "C*": 4}, "sunlight_absorbed_by_an_opaque_piece_percent": 49, "daylight_through_a_10_nm_film_percent": 27, "width_of_hyperbolic_range_eV": 0.0, "absorption_of_a_small_sphere_in_water_um2_per_um3": {"400 to 700 nm": 16, "700 to 1350 nm": 7.9}, "mean_interband_ε2_from_800_to_2500_nm": 26}, "ground_state": {"method": "r²SCAN", "program": "dft", "energy_above_hull_meV_per_atom": 27, "magnetic_order": "antiferromagnetic"}, "notes_on_the_results": {"notes": ["The free electrons' plasma energy is 3.00 eV (3.1 across c and 2.8 along c). The mean ε₁ first rises through zero at 1.25 eV, but with an ε₂ of 17 that is too damped to count as a plasmon. The lowest zero that is sharp, or has little loss, is the plasmon at 14.19 eV.", "Up to 8 eV, the mean ε₂ of the transitions between bands has a local peak of 5.3 at 6.2 eV. It is already over 1 at 0.3 eV, the lowest energy that is looked at, so no onset is given. A clear window, in which it stays under 1 just above the plasmon, is looked for only where the plasmon lies under 5 eV.", "At 633 nm, by axis, ε is 5.9 + 13i across c and −2.0 + 20i along c. Depending on the polarisation, it reflects 41% across c and 56% along c, a contrast of 14 points by the unrounded values.", "The absorption of a small sphere of it in water has no strong, clear peak between 0.5 and 5 eV, but rises to 89 μm² per μm³ by 5 eV. The sphere's plasmon needs ε₁ near −3.5 and a small ε₂.", "From 1.39 eV to 3.40 eV, ε₁ is negative for one polarisation and positive for another, and that is the widest of several such stretches. But to count as hyperbolic it has to be larger in size than ε₂ in both, and no such range is 0.05 eV wide. Within that stretch it comes nearest at 2.35 eV, where ε is 4.7 + 15i across c and −6.3 + 20i along c."]}, "run_times": {"this_property": ["r²SCAN single point with independent-particle optics (10 atoms, 512 k-points, 150 bands, k·p interpolation between the k-points, spin-polarised): 2.2 min on 16 vCPUs (Intel Xeon)."]}}